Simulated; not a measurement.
{"formula": "CaZn3Si", "space_group": "Imma", "property": "orbital make-up of the electronic states", "method": {"name": "r²SCAN, with Löwdin's projections of the states", "program": "our DFT code", "known_error": "In our tests on 61 crystals, our DFT code and VASP agreed within 0.05 eV on a centre and 1 point on a share nine times in ten, but another choice of orbitals often changes a share by 10 to 60% of itself, and typically moves a centre by 0.1 eV, or by 0.3 for an early metal's d and 0.7 for a metal's p."}, "notes": ["Our DFT code projects the states on free atoms' orbitals, made orthogonal by Löwdin's method, and our own script averages over energy, so counts and shares are approximate.", "A shell's centre is the mean energy of the middle 80% of its filled states, over all its element's atoms, and its marks are the means around their 10% and 90% points. Its count includes its share of the bonds, so a formally empty shell has one too.", "In our tests against measurement (in arXiv:1505.05245 and arXiv:2007.11150), r²SCAN put the d states of Zn and Cd 1.6 to 3.2 eV too high.", "Energies are from the Fermi level, and states are counted down to −17 eV. A shell may have gaps between its marks, so its centre is a mean and needn't be a level. Weight in a distant band can pull a mark far out, and the centre too.", "Densities of states are of both spins, and are converged to about 5%, except beside narrow peaks and in dips. Those at the Fermi level are averaged over about 0.1 eV, so beside a steep edge they take in its tail.", "The empty d shell of Ca is projected on for the shares, and not for the counts.", "The d shell of Ca is wide enough to take in part of the neighbours' states, so its weight at the Fermi level can be too high."], "caution": "Some of these results are doubtful; see the notes after them.", "structure": {"cell": {"a": 4.033, "b": 4.1, "c": 21.976}, "sites": [["Ca", "4e", 0, 0.25, 0.0897], ["Zn", "4e", 0, 0.25, 0.2901], ["Zn", "4e", 0, 0.25, 0.5291], ["Zn", "4e", 0, 0.25, 0.7948], ["Si", "4e", 0, 0.25, 0.6401]], "relaxed_in": "r²SCAN", "starting_structure": "a calculated one from the Alexandria database"}, "values": {"filled_shells": {"Zn 3d": {"electrons_per_atom": 10.0, "centre_eV": -7.86, "lower_mark_eV": -8.4, "upper_mark_eV": -7.3}, "Si 3p": {"electrons_per_atom": 4.2, "centre_eV": -3.17, "lower_mark_eV": -6.8, "upper_mark_eV": -1.0}}, "states_at_the_fermi_level_per_eV_per_atom": 0.28, "mean_states_per_eV_per_atom_in_ranges_from_the_fermi_level": {"−1.5 to 0 eV": 0.31, "−0.3 to 0 eV": 0.25, "0 to 0.3 eV": 0.28, "0 to 1.5 eV": 0.33}, "shares_at_the_fermi_level_percent": {"Ca 3d": 27, "Si 3p": 16, "Zn 3d": 2, "the rest": 55}, "states_at_the_fermi_level_per_eV_per_atom_of_its_element": {"Ca 3d": 0.38, "Zn 3d": 0.008, "Si 3p": 0.23}}, "ground_state": {"method": "r²SCAN", "program": "our DFT code", "energy_above_hull_meV_per_atom": 100, "magnetic_order": "none"}, "notes_on_the_results": {"notes": ["Within 1.5 eV of the Fermi level the density of states, per eV and atom and averaged over about 0.1 eV, is highest (0.39) at +1.20 eV. Within 1.5 eV of the Fermi level it is lowest (0.24) at −0.45 eV.", "The rest of the states lies in shells that aren't named, such as most elements' outer s, or in no orbital, as between the atoms. At the Fermi level it is so large that the named shells are a poor description. Most metals' empty p shells aren't projected on, so their neighbours' counts and shares take in part of that weight."]}, "run_times": {"this_property": ["Our DFT code, r²SCAN single point with density of states, 2 runs (10 atoms, 9×9×9 k-mesh, 17×17×17 k-mesh for the density of states): 46 to 50 s each on 16 vCPUs (AMD EPYC).", "Of these, the runs added for the analysis of the shells (methods run: r²SCAN) used 13 vCPU-minutes.", "Of these, the runs added for the analysis of the Fermi level (methods run: r²SCAN) used 12 vCPU-minutes.", "A calculation may also rest on runs that weren't added for it."]}}